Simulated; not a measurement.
{"material": "amorphous Sm₀.₇Si₀.₃O₁.₆₅ on 4H-SiC", "family": "amorphous insulators on GaN and silicon carbide", "design": {"channel": "4H-SiC", "host": "Sm", "guest": "Si", "share": 0.3, "nitrogen": 0}, "what": "one cell of amorphous Sm₀.₇Si₀.₃O₁.₆₅", "formula": "Sm26O61Si11", "method": "Quenched from the melt with the learned potential PET-MAD, which also gave the vibrations, and relaxed with its cell in r²SCAN (our DFT code). The gap with vibrations is from one snapshot, so its difference from the gap at rest is noisy. A gap is at Γ. It passes over one filled level for every 20 anions, and up to as many empty ones that are spread over fewer than ten atoms. The optical permittivity is from r²SCAN in VASP.", "check_against_measurements": {"summary": "Barriers for holes were compared with 18 photoemission values from three groups, mostly of simple oxides on GaN. A change of insulator within one group's values was 0.63 eV off, against 1.03 eV for predicting no change, but among the metal oxides alone it was hardly better than predicting no change. Barriers for electrons failed the same check (1.6 eV off, no better than no change), and oxynitrides, the interface's own dipole and the other properties are unchecked.", "properties": {"barrier for holes": {"bar": "missed, with an error in a change of 0.63 eV, where 0.5 was allowed and predicting no change gives 1.03", "least_change_taken_as_resolved": "0.65 eV"}}, "failed": {"barrier for electrons": "an error in a change of 1.63 eV, against a bar of 0.50 and 1.60 for predicting no change"}}, "known_limit": "Against 12 measured cases on GaN and SiC, ten of this method's conduction edges were within about 0.8 eV, as often high as low. MgO's was about 3 eV too low, and that of an oxide of Al and Ti 1.5 eV too high. So a change in the barrier for electrons between insulators was no better than predicting none. Where our DFT code holds a lanthanide's 4f shell in the core, it uses pslibrary's PAW files with an added f projector. That projector was set by agreement with VASP, so a repeat in VASP isn't wholly independent.", "caveats": ["The learned potential treated Sm as Y. DFT has Sm with its 4f shell in the core, so the edges leave out any 4f levels.", "By our own rule, a cell is partly crystallised if its cations' strongest Bragg peak is over half a perfect crystal's. Glassy ones have 0.15 to 0.4 of it, and some lie between.", "The hybrid's gaps of these glasses can miss those of real films by about 2 eV either way. Silica's is 9.9 eV against a measured 8.9 (Afanas'ev and Stesmans, 2000), and MgO's barriers on GaN are 2.3 eV for holes and 0.1 for electrons, against a measured 1.2 and 2.8 (Supardan and colleagues, 2019)."], "quench_ps": 13.8, "partly_crystallised": false, "density_g_cm3": 6.249, "optical_permittivity_zz": 3.649, "gap_ev": {"r2scan": 4.154, "hse06": 5.143, "dielectric_dependent_pbe0": 6.099, "dielectric_dependent_pbe0_with_vibrations": 6.017}, "cations": {"Si": {"anions_around": 4.0, "median_bond_angstrom": 1.629}, "Sm": {"anions_around": 7.154, "median_bond_angstrom": 2.411}}, "largest_force_left_ev_angstrom": 0.13, "structure_from_learned_potential": {"lattice_angstrom": [[11.198, 0.0, 0.0], [0.0, 11.198, 0.0], [0.0, 0.0, 11.198]], "sites_fractional": [["Si", 0.2198, 0.1286, 0.7782], ["O", 0.4084, 0.4549, 0.3906], ["O", 0.8248, 0.9016, 0.0365], ["Sm", 0.8022, 0.5457, 0.0041], ["Si", 0.9572, 0.2698, 0.3633], ["Sm", 0.0841, 0.8268, 0.3495], ["Sm", 0.312, 0.6261, 0.3781], ["Sm", 0.7214, 0.2508, 0.5458], ["O", 0.761, 0.7233, 0.5176], ["O", 0.429, 0.934, 0.045], ["O", 0.3998, 0.7789, 0.7674], ["Sm", 0.5185, 0.5157, 0.5742], ["O", 0.6335, 0.0525, 0.1413], ["O", 0.1681, 0.6105, 0.7802], ["O", 0.1892, 0.9261, 0.0945], ["Sm", 0.4477, 0.1123, 0.1455], ["Sm", 0.0516, 0.3299, 0.6026], ["O", 0.8173, 0.1777, 0.8967], ["Si", 0.225, 0.5734, 0.6499], ["Sm", 0.5495, 0.4645, 0.2029], ["O", 0.6817, 0.7768, 0.1586], ["O", 0.7004, 0.4441, 0.5826], ["O", 0.1646, 0.965, 0.491], ["O", 0.4844, 0.6717, 0.4701], ["Sm", 0.3382, 0.7995, 0.1634], ["Si", 0.4341, 0.3129, 0.4047], ["O", 0.3273, 0.0376, 0.7408], ["O", 0.7911, 0.4038, 0.8439], ["Sm", 0.7515, 0.0404, 0.3058], ["Si", 0.8245, 0.8119, 0.1519], ["Si", 0.9051, 0.6999, 0.5074], ["O", 0.4793, 0.2809, 0.2695], ["Sm", 0.4455, 0.1678, 0.6406], ["O", 0.8651, 0.6489, 0.8593], ["Si", 0.5432, 0.7581, 0.7952], ["Si", 0.5166, 0.0067, 0.418], ["O", 0.6029, 0.1227, 0.426], ["Sm", 0.9122, 0.5088, 0.2739], ["O", 0.8801, 0.2624, 0.6777], ["O", 0.7145, 0.5364, 0.2765], ["Sm", 0.0065, 0.0177, 0.5923], ["O", 0.0193, 0.1141, 0.0738], ["O", 0.2638, 0.3892, 0.989], ["O", 0.9336, 0.39, 0.4447], ["O", 0.0155, 0.3136, 0.8622], ["Sm", 0.947, 0.0022, 0.9235], ["Sm", 0.6174, 0.8953, 0.0117], ["O", 0.8967, 0.6876, 0.1313], ["O", 0.8942, 0.93, 0.7422], ["O", 0.0528, 0.8247, 0.9312], ["O", 0.0775, 0.0092, 0.2737], ["O", 0.9785, 0.4831, 0.0714], ["Sm", 0.6259, 0.7115, 0.3465], ["O", 0.1286, 0.1596, 0.6717], ["Sm", 0.0827, 0.3093, 0.0507], ["Sm", 0.0142, 0.7523, 0.7536], ["O", 0.2232, 0.6843, 0.5547], ["O", 0.525, 0.3158, 0.5192], ["O", 0.6123, 0.2031, 0.7184], ["O", 0.4575, 0.6436, 0.2242], ["O", 0.0156, 0.3231, 0.2425], ["O", 0.826, 0.2143, 0.3443], ["O", 0.6143, 0.9032, 0.3878], ["O", 0.9414, 0.6124, 0.6173], ["O", 0.5424, 0.7054, 0.9318], ["Sm", 0.6314, 0.2844, 0.9033], ["O", 0.3298, 0.2332, 0.4662], ["Si", 0.8808, 0.2853, 0.8222], ["Si", 0.1279, 0.0473, 0.143], ["O", 0.1542, 0.0755, 0.893], ["Sm", 0.7366, 0.9046, 0.6244], ["O", 0.1538, 0.881, 0.7193], ["Sm", 0.2217, 0.1026, 0.3745], ["O", 0.0468, 0.1917, 0.4494], ["O", 0.1754, 0.4629, 0.5752], ["O", 0.6224, 0.8804, 0.7944], ["Sm", 0.3013, 0.8641, 0.5923], ["O", 0.4108, 0.0247, 0.3203], ["O", 0.3616, 0.5378, 0.6864], ["Sm", 0.0831, 0.6657, 0.0456], ["O", 0.6498, 0.4221, 0.0463], ["O", 0.4609, 0.9868, 0.5505], ["O", 0.2315, 0.1497, 0.1692], ["O", 0.9698, 0.8274, 0.5329], ["O", 0.8148, 0.0443, 0.5272], ["O", 0.2866, 0.8165, 0.356], ["O", 0.4654, 0.412, 0.8649], ["Si", 0.3646, 0.3191, 0.9129], ["O", 0.3021, 0.2533, 0.7948], ["O", 0.6014, 0.6541, 0.7105], ["Sm", 0.3662, 0.5921, 0.8772], ["O", 0.9603, 0.6574, 0.3827], ["O", 0.4485, 0.2202, 0.9797], ["Sm", 0.2497, 0.8915, 0.8964], ["O", 0.2721, 0.7105, 0.9968], ["O", 0.8665, 0.8772, 0.2732], ["Sm", 0.7774, 0.5596, 0.7069], ["O", 0.1595, 0.6758, 0.2235]]}, "structure_after_r2scan": {"lattice_angstrom": [[10.09, 0.662, 0.181], [0.662, 11.727, -0.384], [0.181, -0.384, 11.725]], "sites_fractional": [["Si", 0.251, 0.1403, 0.8471], ["O", 0.4356, 0.4465, 0.3556], ["O", 0.8153, 0.9295, 0.0906], ["Sm", 0.7481, 0.6036, 0.0349], ["Si", 0.9664, 0.3063, 0.3552], ["Sm", 0.0053, 0.8752, 0.4148], ["Sm", 0.2629, 0.6104, 0.3638], ["Sm", 0.7592, 0.2157, 0.543], ["O", 0.7639, 0.6268, 0.4437], ["O", 0.4158, 0.9267, 0.0555], ["O", 0.4157, 0.7685, 0.75], ["Sm", 0.5904, 0.5183, 0.5269], ["O", 0.6282, 0.0875, 0.0334], ["O", 0.2006, 0.5984, 0.7847], ["O", 0.127, 0.9328, 0.0953], ["Sm", 0.4254, 0.1197, 0.1326], ["Sm", 0.022, 0.3816, 0.5985], ["O", 0.8784, 0.2012, 0.9081], ["Si", 0.2712, 0.5483, 0.6604], ["Sm", 0.5236, 0.4618, 0.169], ["O", 0.6629, 0.7813, 0.1365], ["O", 0.7767, 0.4116, 0.5974], ["O", 0.1628, 0.9695, 0.5117], ["O", 0.4626, 0.6694, 0.4579], ["Sm", 0.3108, 0.8015, 0.1659], ["Si", 0.4679, 0.3098, 0.3777], ["O", 0.3997, 0.0905, 0.8775], ["O", 0.7161, 0.3454, 0.8106], ["Sm", 0.7672, 0.0917, 0.2497], ["Si", 0.8095, 0.8231, 0.1703], ["Si", 0.8951, 0.6574, 0.5108], ["O", 0.5444, 0.2454, 0.2605], ["Sm", 0.4032, 0.2461, 0.6269], ["O", 0.8944, 0.6422, 0.8778], ["Si", 0.5748, 0.7513, 0.7635], ["Si", 0.5212, 0.0088, 0.4283], ["O", 0.6513, 0.0776, 0.4225], ["Sm", 0.9514, 0.5412, 0.2561], ["O", 0.9204, 0.219, 0.6813], ["O", 0.7082, 0.5444, 0.2177], ["Sm", 0.0501, 0.039, 0.6717], ["O", 0.9574, 0.1252, 0.1144], ["O", 0.2706, 0.4718, 0.9834], ["O", 0.9597, 0.4344, 0.4179], ["O", 0.9624, 0.3896, 0.811], ["Sm", 0.9473, 0.9905, 0.9509], ["Sm", 0.6161, 0.9007, 0.9822], ["O", 0.9126, 0.7107, 0.1387], ["O", 0.8859, 0.9505, 0.7698], ["O", 0.0599, 0.8118, 0.9159], ["O", 0.0166, 0.0246, 0.2973], ["O", 0.9427, 0.4844, 0.0585], ["Sm", 0.6077, 0.7207, 0.3315], ["O", 0.2254, 0.1716, 0.7164], ["Sm", 0.007, 0.3009, 0.038], ["Sm", 0.0137, 0.7448, 0.7406], ["O", 0.2276, 0.6458, 0.5708], ["O", 0.5557, 0.3169, 0.4943], ["O", 0.6168, 0.1466, 0.6826], ["O", 0.439, 0.6474, 0.2234], ["O", 0.02, 0.3303, 0.2283], ["O", 0.8276, 0.2473, 0.3481], ["O", 0.5642, 0.8816, 0.4752], ["O", 0.941, 0.5829, 0.6208], ["O", 0.6036, 0.6903, 0.8852], ["Sm", 0.5993, 0.2038, 0.8767], ["O", 0.3374, 0.256, 0.419], ["Si", 0.8696, 0.2863, 0.8032], ["Si", 0.0807, 0.049, 0.1738], ["O", 0.1404, 0.0567, 0.8788], ["Sm", 0.7238, 0.9498, 0.6276], ["O", 0.1722, 0.8657, 0.7092], ["Sm", 0.2277, 0.0966, 0.3954], ["O", 0.0516, 0.2326, 0.4498], ["O", 0.2337, 0.4208, 0.618], ["O", 0.624, 0.8769, 0.7837], ["Sm", 0.3293, 0.8226, 0.5595], ["O", 0.4511, 0.0057, 0.303], ["O", 0.4338, 0.524, 0.6774], ["Sm", 0.0896, 0.6259, 0.9991], ["O", 0.5843, 0.4954, 0.9928], ["O", 0.407, 0.0653, 0.5244], ["O", 0.208, 0.1187, 0.1964], ["O", 0.8816, 0.7908, 0.5681], ["O", 0.8861, 0.0269, 0.5389], ["O", 0.232, 0.8036, 0.3563], ["O", 0.416, 0.33, 0.827], ["Si", 0.3332, 0.3436, 0.9495], ["O", 0.2123, 0.2582, 0.939], ["O", 0.652, 0.6642, 0.6653], ["Sm", 0.4202, 0.5721, 0.8801], ["O", 0.0129, 0.6633, 0.4121], ["O", 0.4352, 0.293, 0.0433], ["Sm", 0.2638, 0.8691, 0.8896], ["O", 0.2978, 0.7102, 0.9931], ["O", 0.8031, 0.8735, 0.3013], ["Sm", 0.7815, 0.5299, 0.7629], ["O", 0.1507, 0.5976, 0.1974]]}, "run_times": ["r²SCAN and HSE06 on the channel's crystal in our DFT code (8 atoms): 8 s on 16 vCPUs (Intel Xeon).", "melt, quench and vibrations of the glass with PET-MAD, 6 runs (98 atoms): 965 to 2,039 s each on 4 vCPUs (AMD EPYC, Intel Xeon).", "r²SCAN relaxation of the glass in our DFT code, 6 runs (98 atoms): 148 to 1,023 s each on 16 vCPUs (Intel Xeon).", "levels of the glass in our DFT code, once with HSE06 and twice with dielectric-dependent PBE0, 6 runs (98 atoms): 251 to 638 s each on 16 vCPUs (Intel Xeon).", "melt and quench of the insulator on the channel with PET-MAD, 10 runs (278 atoms): 823 to 2,029 s each on 16 vCPUs (AMD EPYC, Intel Xeon).", "r²SCAN relaxation of the stack in our DFT code, 10 runs (374 atoms): 211 to 710 s each on 16 vCPUs (Intel Xeon)."]}